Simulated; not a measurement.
{"formula": "YSc2AlS6", "space_group": "R3", "property": "lattice thermal conductivity", "of": {"temperature_K": 600}, "method": {"name": "the phonons' Boltzmann equation with three-phonon, four-phonon and isotope scattering, and wave-like tunnelling between branches, on forces from r²SCAN", "program": "The DFT code, phono3py 4.13 and FourPhonon 1.3, with our own scripts for the force constants", "known_error": "In our test of r²SCAN near 300 K on 7 crystals with such strongly damped phonons, it was typically a factor of 1.4 from the measured value, and mostly too low."}, "notes": ["Y and Sc are ordered here on sites with like surroundings, over which a real sample may mix them at random. The conductivity is the ordered model's. Scattering by disorder is left out, so the disordered alloy's may be several times lower, above all where it mixes unlike masses.", "The conductivity is a mean over directions, for the perfect lattice as it is at 0 K, whether or not that survives to this temperature.", "The force constants were fitted to the forces in 142 randomly displaced supercells, with Born charges found by perturbation theory with r²SCAN.", "The strongest bonds set the cubic forces' share, which says little of a loosely held atom.", "The carriers' medians are weighted by the heat that each mode carries, and that of the free path needn't be the product of the other two. These medians follow whichever modes still carry the heat, so more scattering can raise them.", "Branches are counted from the lowest at each wavevector.", "The phonons' mesh has 1,089 wavevectors, and a listed mode's share of the heat is that of all its equivalent wavevectors together. The modes nearest Γ also stand for the longer waves that the mesh misses, so their shares, and those of the lowest frequencies, depend on the mesh.", "Tunnelling between branches is in the conductivity, and is left out of the shares of the heat and of the medians.", "An element's sites are numbered in the order in which the structure lists them.", "Wavevectors q are in the reciprocal axes of the conventional cell.", "The remaining notes are on the crystal's structure and ground state.", "The gap in r²SCAN is typically 20 to 30% too narrow, by our tests."], "caution": "Some of these results are doubtful; see the notes after them.", "structure": {"cell": {"a": 6.472, "c": 17.521}, "sites": [["Y", "3a", 0, 0, 0], ["Sc", "3a", 0, 0, 0.1977], ["Sc", "3a", 0, 0, 0.7024], ["Al", "3a", 0, 0, 0.5072], ["S", "9b", 0.0039, 0.3521, 0.7724], ["S", "9b", 0.0508, 0.6833, 0.2653]], "relaxed_in": "r²SCAN", "starting_structure": "a calculated one from the Alexandria database"}, "values": {"conductivity_W_per_m_K": 1.9, "conductivity_by_axis_W_per_m_K": {"a": 1.8, "b": 1.8, "c": 2.0}, "isotopically_pure_conductivity_W_per_m_K": 1.9, "conductivity_in_100_nm_grains_W_per_m_K": 1.5, "conductivity_by_axis_within_one_100_nm_grain_W_per_m_K": {"a": 1.4, "b": 1.4, "c": 1.6}, "frequency_below_which_heat_is_carried_in_100_nm_grains_cm-1": {"50%": 60, "90%": 182}, "percent_of_heat_by_the_lowest_three_branches_in_100_nm_grains": 77, "lattice_thermal_diffusivity_mm2_per_s": 0.98, "isochoric_heat_capacity_MJ_per_m3_K": 1.9, "heat_carriers": {"median_free_path_nm": 22, "median_speed_km_per_s": 3.1, "median_lifetime_ps": 5.4, "percent_of_heat_capacity_that_carries_half_the_heat": 0.4}, "frequency_below_which_heat_is_carried_cm-1": {"50%": 53, "90%": 154}, "percent_of_heat_by_frequency_cm-1": {"0 to 25": 10, "25 to 50": 36, "50 to 75": 28, "75 to 100": 9, "100 to 125": 3, "125 to 150": 4, "150 to 175": 2, "175 to 200": 2, "200 to 225": 2, "over 225": 5}, "percent_of_heat_by_branch": {"1": 25, "2": 30, "3": 28, "4": 1, "5": 1, "6": 2, "7 to 30": 13}, "modes_that_carry_the_most_heat": [{"branch": 3, "at": "q = (1/11, 0, 0)", "equivalent_wavevectors": 6, "frequency_cm-1": 36, "speed_km_per_s": 6.5, "lifetime_ps": 17, "percent_of_heat": 8.9}, {"branch": 2, "at": "q = (1/11, 0, 0)", "equivalent_wavevectors": 6, "frequency_cm-1": 21, "speed_km_per_s": 3.9, "lifetime_ps": 25, "percent_of_heat": 4.7}, {"branch": 3, "at": "q = (0, 0, 1/3)", "equivalent_wavevectors": 2, "frequency_cm-1": 41, "speed_km_per_s": 6.2, "lifetime_ps": 18, "percent_of_heat": 4.0}, {"branch": 2, "at": "q = (0, 1/11, 1/3)", "equivalent_wavevectors": 6, "frequency_cm-1": 30, "speed_km_per_s": 3.7, "lifetime_ps": 23, "percent_of_heat": 3.8}, {"branch": 3, "at": "q = (1/11, 0, 1/3)", "equivalent_wavevectors": 6, "frequency_cm-1": 54, "speed_km_per_s": 6.2, "lifetime_ps": 6.1, "percent_of_heat": 3.0}, {"branch": 1, "at": "q = (1/11, 0, 0)", "equivalent_wavevectors": 6, "frequency_cm-1": 17, "speed_km_per_s": 3.1, "lifetime_ps": 25, "percent_of_heat": 3.0}, {"branch": 3, "at": "q = (1/11, 1/11, 0)", "equivalent_wavevectors": 6, "frequency_cm-1": 61, "speed_km_per_s": 6.2, "lifetime_ps": 6.2, "percent_of_heat": 2.4}, {"branch": 1, "at": "q = (1/11, 0, 1/3)", "equivalent_wavevectors": 6, "frequency_cm-1": 27, "speed_km_per_s": 3.2, "lifetime_ps": 18, "percent_of_heat": 2.3}], "heat_capacity_weighted_anharmonic_linewidth_percent_of_frequency": 5.2, "cubic_forces_at_classical_thermal_displacements_percent_of_harmonic": 25, "four_phonon_percent_of_heat_carrying_phonons_scattering": 8, "tunnelling_percent_of_conductivity": 24}, "ground_state": {"method": "r²SCAN", "program": "dft", "energy_above_hull_meV_per_atom": 88, "magnetic_order": "none"}, "notes_on_the_results": {"notes": ["The conductivity would be 7% higher without four-phonon scattering, and unchanged in the relaxation-time approximation.", "Our own correction for the longest sound waves, which phono3py's mesh samples poorly, gives 12% of the conductivity.", "The grains' walls are taken to scatter every phonon. The conductivity in grains includes 0.45 W/(m K) of tunnelling, which was calculated again with the walls' scattering added to the modes' widths. The values by axis within one grain include tunnelling.", "Tunnelling isn't calculated again for the mean values without four-phonon scattering and with one isotope of each element, but is held at 0.45 W/(m K).", "By the fitted force constants, the lowest optical mode at Γ is 109 cm⁻¹, with 42% of its kinetic energy on Y, 31% on S (28% on S2) and 23% on Sc (20% on Sc2); and the lowest mode of the waves that double the cell, at q = (1/2, 0, 1/2), is 70 cm⁻¹, with 51% of its kinetic energy on S (35% on S2 and 15% on S1), 30% on Y and 16% on Sc. A mode can be low because its atoms are heavy, so these shares needn't show which atom is held most loosely.", "At 600 K its phonons are strongly damped. Heat then also shifts their frequencies, which is left out, and can change the value by a third or more.", "A separate calculation of its harmonic spectrum, by frozen waves, found no imaginary mode at its own wavevectors."]}, "run_times": {"this_property": ["Drawing of randomly displaced supercells: 1 s on 4 vCPUs (Intel Xeon).", "r²SCAN single point, 112 runs: from 4 s (50 atoms, 6 k-points) to 32 s (50 atoms, 12 k-points) on 16 vCPUs, summing to 18 min.", "r²SCAN single point, 34 runs: from 17 s (30 atoms, 9 k-points) to 30 s (30 atoms, 12 k-points) on 4 vCPUs (Intel Xeon), summing to 13 min.", "r²SCAN DFPT permittivity and Born charges with their ground state (10 atoms, 81 k-points, further k-points of its own for the field's response): 11 s on 16 vCPUs (AMD EPYC).", "phono3py and FourPhonon, phonon Boltzmann transport with three-phonon scattering and randomly sampled four-phonon processes, after a fit of force constants to given forces (10 atoms, 1,089 three-phonon q-points): 4.3 min on 16 vCPUs (Intel Xeon).", "Together these used 6.8 vCPU-hours."]}}